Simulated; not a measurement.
{"formula": "HfFe4Ge6", "space_group": "I-42m", "property": "relaxed structure and formation energy", "method": {"name": "r²SCAN", "program": "dft", "known_error": "On magnetic metals in our tests, it missed measured formation enthalpies by 0.08 eV per atom and volumes by 2% on average. Its competing phases and elements may have used any of our builds. Put on one zero, their energies agreed within 0.13 meV per atom in nine of ten, but about one magnetic run in fifty ended in another state."}, "notes": ["A learned potential took the relaxation's first steps, and DFT finished it. No distortion of lower symmetry was looked for, except any that an order of spins or orbitals brings, so the crystal may be unstable against one.", "The values with spin–orbit coupling rest on a further run, with no atom moved and the spins started along c. All the others leave it out.", "The hull is built from a list of measured and predicted phases of these elements, in the same method. Most of those were relaxed by a learned potential and then loosely by DFT, which in a few left the potential's cell as it was.", "In our tests the cohesive energies of 22 transition metals missed by 0.4 eV per atom on average, and a compound carries its elements' errors in proportion.", "A label such as Ge1 counts that element's sites, in the structure's order.", "The formation energy is relative to hcp Hf, ferromagnetic bcc Fe and diamond Ge.", "Our list of phases has no other structure of this formula, so none was compared.", "r²SCAN puts the magnetic metals Cr, Fe and Co too low in energy beside many of their compounds, so one that has been made can seem unstable, most of all where that element is among its competing phases. In our tests, the formation energies of CoSb, Co₂P, Zr₂Co, HfCo₂, FeGe, FeSi and Cr₃Si lay about 0.1 to 0.2 eV per atom above measured ones, but those of Pt's alloys with Cr or Fe (CrPt₃, FePt, FePt₃ and Fe₃Pt) lay about as far below.", "r²SCAN can give a metal moments that are too large, or that the real one lacks, and can choose the wrong order."], "caution": "Some of these results are doubtful; see the notes after them.", "values": {"formation_energy_eV_per_atom": -0.029, "energy_above_hull_meV_per_atom": 155, "cohesive_energy_eV_per_atom": 4.42, "band_gap_eV": 0.0, "states_at_fermi_level_per_eV_per_atom": 0.06, "unenhanced_sommerfeld_coefficient_mJ_per_K2_per_mol_of_atoms": 0.14, "density_g_per_cm3": 8.61, "volume_Å3_per_atom": 14.68, "magnetic_order": "antiferromagnetic", "kind_of_order_is_decided_in_this_method": true, "net_moment_μB_per_formula_unit": 0.0, "formation_energy_with_spin_orbit_eV_per_atom": -0.029, "band_gap_with_spin_orbit_eV": 0.0, "states_at_fermi_level_with_spin_orbit_per_eV_per_atom": 0.06, "dimensions_of_bonding": 3, "is_polar": false, "nearest_neighbours_Å": {"Fe–Ge": 2.27, "Hf–Fe": 2.89}, "neighbours": {"Hf": "4 Fe at 2.89 Å and 12 Ge (4 at 2.96, 4 at 3.05 and 4 at 3.33 Å)", "Fe": "6 Ge at 2.27 to 2.49 Å, 2 Fe at 2.52 Å and 1 Hf at 2.89 Å", "Ge1": "4 Fe at 2.35 Å, 4 Ge at 2.88 Å and 2 Hf at 3.05 Å", "Ge2": "4 Fe (1 at 2.27, 2 at 2.40 and 1 at 2.49 Å), 7 Ge (2 at 2.88, 1 at 3.03 and 4 at 3.26 Å) and 2 Hf at 2.96 and 3.33 Å"}, "lowest_mixture_of_other_formulas": [{"formula": "HfFe6Ge6", "space_group": "P6/mmm", "share_of_atoms": 0.709, "formation_energy_eV_per_atom": -0.174, "structure_is_from": "the Materials Project"}, {"formula": "Ge", "share_of_atoms": 0.182}, {"formula": "HfFeGe", "space_group": "Pnma", "share_of_atoms": 0.109, "formation_energy_eV_per_atom": -0.557, "structure_is_from": "our own calculations"}], "energy_above_that_mixture_meV_per_atom": 155}, "structure": {"cell": {"a": 6.094, "c": 8.699}, "sites": [["Hf", "2a", 0, 0, 0], ["Fe", "8i", 0.1737, 0.1737, 0.4211], ["Ge", "4c", 0, 0.5, 0], ["Ge", "8i", 0.1756, 0.1756, 0.7073]], "relaxed_in": "r²SCAN", "before_relaxation": {"source": "a calculated one from the Alexandria database", "space_group": "I-42m", "cell": {"a": 6.122, "c": 8.748}, "sites": [["Hf", "2a", 0, 0, 0], ["Fe", "8i", 0.1748, 0.1748, 0.4219], ["Ge", "4c", 0, 0.5, 0], ["Ge", "8i", 0.176, 0.176, 0.7069]]}}, "notes_on_the_results": {"notes": ["The states at the Fermi level are averaged over about 0.1 eV. Its bands overlap so little that this average may be what gives it most of them, so they and the Sommerfeld coefficient are only rough.", "The relaxed crystal is itself among the listed phases, one from Alexandria.", "In its magnetic order, a distortion shifts atoms by up to 0.02 Å, which is averaged out in the structure that is given.", "Any gap is under 0.05 eV, as the valence and conduction bands touch or nearly do. They are at most 0.01 eV apart.", "With spin–orbit coupling it has no gap, as the valence and conduction bands touch. Without it there is none, as they touch."]}, "run_times": {"relaxation_and_ground_state": ["The learned potential PET-OMat, first guess at the structure, which DFT may not use (11 atoms): 10 s on 4 vCPUs (AMD EPYC).", "r²SCAN single point, 9 runs (11 atoms): from 7 s (75 k-points, light settings) to 29 s (200 k-points, spin-polarised, light settings) on 4 vCPUs, summing to 2.6 min.", "r²SCAN single point, 4 runs (spin-polarised): from 14 s (11 atoms, 200 k-points, light settings) to 55 s (11 atoms, 8×8×8 k-mesh) on 16 vCPUs (AMD EPYC), summing to 1.8 min.", "r²SCAN relaxation, 2 runs (11 atoms, 5×5×5 k-mesh, 6 steps): 18 to 24 s each on 4 vCPUs (AMD EPYC).", "r²SCAN relaxation, 3 runs (11 atoms, 200 k-points, spin-polarised): from 28 s (8 steps) to 51 s (7 steps) on 16 vCPUs (AMD EPYC), summing to 1.8 min.", "r²SCAN single point with band energies, 3 runs (11 atoms, 8×8×8 k-mesh, spin-polarised): from 66 s (bands at 52 k-points) to 93 s (bands at 400 k-points) on 16 vCPUs (AMD EPYC), summing to 4.0 min.", "r²SCAN single point with density of states (11 atoms, 5×5×5 k-mesh, 10×10×10 k-mesh for the density of states, spin-polarised): 75 s on 16 vCPUs (AMD EPYC).", "r²SCAN+SOC single point with density of states (11 atoms, 5×5×5 k-mesh, 10×10×10 k-mesh for the density of states): 1.7 min on 16 vCPUs (AMD EPYC).", "r²SCAN+SOC single point with band energies (11 atoms, 5×5×5 k-mesh, bands at 20 k-points): 55 s on 16 vCPUs (AMD EPYC).", "Together these used 3.3 vCPU-hours."]}}